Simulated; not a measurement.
{"formula": "In4BiTe2", "space_group": "I4_1/amd", "property": "orbital make-up of the electronic states", "method": {"name": "r²SCAN+rVV10, with Löwdin's projections of the states", "program": "our DFT code", "known_error": "In our tests on 61 crystals, our DFT code and VASP agreed within 0.05 eV on a centre and 1 point on a share nine times in ten, but another choice of orbitals often changes a share by 10 to 60% of itself, and typically moves a centre by 0.1 eV, or by 0.3 for an early metal's d and 0.7 for a metal's p."}, "notes": ["Our DFT code projects the states on free atoms' orbitals, made orthogonal by Löwdin's method, and our own script averages over energy, so counts and shares are approximate.", "A shell's centre is the mean energy of the middle 80% of its filled states, over all its element's atoms, and its marks are the means around their 10% and 90% points. Its count includes its share of the bonds, so a formally empty shell has one too.", "Energies are from the Fermi level, and states are counted down to −17 eV. A shell may have gaps between its marks, so its centre is a mean and needn't be a level. Weight in a distant band can pull a mark far out, and the centre too.", "Densities of states are of both spins, and are converged to about 5%, except beside narrow peaks and in dips. Those at the Fermi level are averaged over about 0.1 eV, so beside a steep edge they take in its tail.", "The rest of the states lies in shells that aren't named, such as most elements' outer s, or in no orbital, as between the atoms.", "These states are calculated without spin–orbit coupling, which would split Bi 6p, In 5p and Te 5p."], "structure": {"origin_choice": 2, "cell": {"a": 9.704, "c": 9.618}, "sites": [["In", "16h", 0, 0.0661, 0.1787], ["Bi", "4a", 0, 0.75, 0.125], ["Te", "8d", 0, 0, 0.5]], "relaxed_in": "r²SCAN+rVV10", "starting_structure": "a calculated one from the Alexandria database"}, "values": {"filled_shells": {"In 5s": {"electrons_per_atom": 1.5, "centre_eV": -4.46, "lower_mark_eV": -7.5, "upper_mark_eV": -0.8}, "In 5p": {"electrons_per_atom": 1.5, "centre_eV": null, "lower_mark_eV": null, "upper_mark_eV": -0.8}, "Bi 6s": {"electrons_per_atom": 1.7, "centre_eV": -10.8, "lower_mark_eV": -11.8, "upper_mark_eV": -5.2}, "Bi 6p": {"electrons_per_atom": 3.2, "centre_eV": -2.88, "lower_mark_eV": -6.1, "upper_mark_eV": -0.6}, "Te 5s": {"electrons_per_atom": 1.7, "centre_eV": -11.5, "lower_mark_eV": -12.3, "upper_mark_eV": -7.4}, "Te 5p": {"electrons_per_atom": 4.2, "centre_eV": -3.15, "lower_mark_eV": -6.0, "upper_mark_eV": -1.2}}, "states_at_the_fermi_level_per_eV_per_atom": 0.43, "mean_states_per_eV_per_atom_in_ranges_from_the_fermi_level": {"−1.5 to 0 eV": 0.41, "−0.3 to 0 eV": 0.44, "0 to 0.3 eV": 0.38, "0 to 1.5 eV": 0.38}, "shares_at_the_fermi_level_percent": {"In 5p": 32, "In 5s": 28, "Te 5p": 16, "Bi 6p": 16, "Bi 6s": 2, "Te 5s": 2, "the rest": 2}, "states_at_the_fermi_level_per_eV_per_atom_of_its_element": {"In 5s": 0.21, "In 5p": 0.24, "Bi 6s": 0.062, "Bi 6p": 0.49, "Te 5s": 0.028, "Te 5p": 0.25}}, "ground_state": {"method": "r²SCAN+rVV10", "program": "our DFT code", "energy_above_hull_meV_per_atom": 124, "magnetic_order": "none"}, "notes_on_the_results": {"notes": ["Part of In 5p lies far down, among the s bands, which pull its lower mark down to −11.5 eV, and can pull its centre too, which comes out at −4.15 eV, so neither is given as a value.", "Within 1.5 eV of the Fermi level the density of states, per eV and atom and averaged over about 0.1 eV, is highest (0.73) at the lower end of that range. Within 1.5 eV of the Fermi level it is lowest (0.25) at +0.55 eV."]}, "run_times": {"this_property": ["Our DFT code, r²SCAN+rVV10 single point with density of states (14 atoms, 5×5×5 k-mesh, 10×10×10 k-mesh for the density of states): 42 s on 16 vCPUs (AMD EPYC)."]}}